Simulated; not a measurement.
{"formula": "Rb4NaHg3F12", "space_group": "Im-3m", "property": "electric field gradients and quadrupole couplings", "method": {"name": "r²SCAN", "program": "dft", "known_error": "These runs use the DFT code's usual PAW data, as the ground state did."}, "notes": ["The gradients are for atoms at rest. Vzz is the tensor's principal value of largest size. A coupling is the size of eQVzz/h, for the isotope's tabulated quadrupole moment Q (Stone, IAEA, INDC(NDS)-0833, 2021). A site's number counts its element's sites in the structure's order.", "Spin–orbit coupling is left out, which can move the gradients at and beside Hg. In our tests it moved some heavy elements' by next to nothing, and Bi's in Bi₂Se₃ by over half.", "We haven't compared a gradient at Hg with measurement, so the known error doesn't cover it.", "The gradients are those of the magnetic state, whose order, uneven filling of the orbitals or slight distortion can give a site a gradient or an asymmetry that the structure's symmetry forbids. Where it makes a site's atoms differ, the largest is given. An NQR line leaves out the hyperfine field of that order, which would split it.", "The remaining notes are on the crystal's structure and ground state.", "Without a U, r²SCAN can turn an insulating oxide or halide with moments into a metal.", "r²SCAN can give a metal moments that are too large, or that the real one lacks, and can choose the wrong order."], "caution": "Some of these results are doubtful; see the notes after them.", "values": {"sites": {"Rb": {"Vzz_1e21_V_per_m2": -1.35, "asymmetry": 0.0, "isotope": "87Rb", "quadrupole_coupling_size_MHz": 4.36, "highest_NQR_line_MHz": 2.18}, "Na": {"Vzz_1e21_V_per_m2": 0.0}, "Hg": {"Vzz_1e21_V_per_m2": -10.1, "asymmetry": 0.0, "Vzz_axis": "along ⟨100⟩ (towards a neighbouring F)", "isotope": "201Hg", "quadrupole_coupling_size_MHz": 94.7, "highest_NQR_line_MHz": 47.4}, "F1": {"Vzz_1e21_V_per_m2": 13.4, "asymmetry": 0.0}, "F2": {"Vzz_1e21_V_per_m2": 10.9, "asymmetry": 0.0}}}, "structure": {"cell": {"a": 8.949}, "sites": [["Rb", "8c", 0.25, 0.25, 0.25], ["Na", "2a", 0, 0, 0], ["Hg", "6b", 0, 0.5, 0.5], ["F", "12d", 0.25, 0, 0.5], ["F", "12e", 0.2561, 0, 0]], "relaxed_in": "r²SCAN", "starting_structure": "a calculated one from the Alexandria database"}, "ground_state": {"method": "r²SCAN", "program": "dft", "energy_above_hull_meV_per_atom": 1, "magnetic_order": "ferromagnetic"}, "notes_on_the_results": {"notes": ["Among the atoms of Hg, Vzz lies along 3 different directions.", "At Rb, F1 and F2, a coarser mesh of k-points may change the gradient by up to a quarter, or by 0.04 × 10²¹ V/m² where it is small.", "The remaining notes are on the crystal's structure and ground state.", "The ground state's Fermi level lies about 0.3 eV below a gap of about 2.3 eV, with 1 hole between them for every 20 atoms. A functional without exact exchange, or a high symmetry, can spread out a carrier that the real crystal traps."]}, "run_times": {"this_property": ["r²SCAN single point with electric field gradients (20 atoms, 500 k-points, spin-polarised): 78 s on 4 vCPUs (Intel Xeon).", "r²SCAN single point with electric field gradients on a coarser k-mesh as a check (20 atoms, 7×7×7 k-mesh, spin-polarised): 33 s on 4 vCPUs (Intel Xeon).", "Together these used 7.4 vCPU-minutes."]}}